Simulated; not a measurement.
{"formula": "Ta2V3Mn", "space_group": "P6_3/mmc", "property": "orbital make-up of the electronic states", "method": {"name": "r²SCAN, with Löwdin's projections of the states", "program": "our DFT code", "known_error": "In our tests on 61 crystals, our DFT code and VASP agreed within 0.05 eV on a centre and 1 point on a share nine times in ten, but another choice of orbitals often changes a share by 10 to 60% of itself, and typically moves a centre by 0.1 eV, or by 0.3 for an early metal's d and 0.7 for a metal's p."}, "notes": ["Our DFT code projects the states on free atoms' orbitals, made orthogonal by Löwdin's method, and our own script averages over energy, so counts and shares are approximate.", "A shell's centre is the mean energy of the middle 80% of its filled states, over all its element's atoms, and its marks are the means around their 10% and 90% points. Its count includes its share of the bonds, so a formally empty shell has one too.", "Energies are from the Fermi level, and states are counted down to −12 eV, or −17 for Ta 5d and V 3d. A shell may have gaps between its marks, so its centre is a mean and needn't be a level. Weight in a distant band can pull a mark far out, and the centre too.", "Densities of states are of both spins, and are converged to about 5%, except beside narrow peaks and in dips. Those at the Fermi level are averaged over about 0.1 eV, so beside a steep edge they take in its tail.", "The rest of the states lies in shells that aren't named, such as most elements' outer s, or in no orbital, as between the atoms. Most metals' empty p shells aren't projected on, so their neighbours' counts and shares take in part of that weight.", "These states are calculated without spin–orbit coupling, which would split Ta 5d."], "values": {"filled_shells": {"Ta 5d": {"electrons_per_atom": 4.0, "centre_eV": -2.06, "lower_mark_eV": -3.9, "upper_mark_eV": -0.9}, "V 3d": {"electrons_per_atom": 4.0, "centre_eV": -1.79, "lower_mark_eV": -3.7, "upper_mark_eV": -0.6}, "Mn 3d": {"electrons_per_atom": 5.9, "centre_eV": -1.96, "lower_mark_eV": -3.5, "upper_mark_eV": -1.0}}, "states_at_the_fermi_level_per_eV_per_atom": 0.41, "mean_states_per_eV_per_atom_in_ranges_from_the_fermi_level": {"−1.5 to 0 eV": 1.22, "−0.3 to 0 eV": 0.44, "0 to 0.3 eV": 0.65, "0 to 1.5 eV": 1.08}, "shares_at_the_fermi_level_percent": {"V 3d": 50, "Ta 5d": 22, "Mn 3d": 14, "the rest": 13}, "states_at_the_fermi_level_per_eV_per_atom_of_its_element": {"Ta 5d": 0.27, "V 3d": 0.41, "Mn 3d": 0.35}}, "structure": {"cell": {"a": 5.045, "c": 7.862}, "sites": [["Ta", "4f", "1/3", "2/3", 0.0594], ["V", "6h", 0.8332, 0.6664, 0.25], ["Mn", "2a", 0, 0, 0]], "relaxed_in": "r²SCAN", "starting_structure": "a calculated one from the Open Quantum Materials Database"}, "ground_state": {"method": "r²SCAN", "program": "our DFT code", "energy_above_hull_meV_per_atom": 21, "magnetic_order": "none"}, "notes_on_the_results": {"notes": ["Within 1.5 eV of the Fermi level the density of states, per eV and atom and averaged over about 0.1 eV, is highest (2.43) at the lower end of that range. Within 1.5 eV of the Fermi level it is lowest (0.41) at the Fermi level.", "The remaining notes are on the crystal's structure and ground state.", "The crystal lies 21 meV per atom above another structure of this formula, one from the Materials Project in space group R-3m."]}, "run_times": {"this_property": ["Our DFT code, r²SCAN single point with density of states (12 atoms, 320 k-points, 2,025-point k-mesh for the density of states): 12 s on 16 vCPUs (Intel Xeon)."]}}